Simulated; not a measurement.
{"formula": "Cu2Cr3NbS8", "space_group": "C2", "property": "magnetic ground state among collinear orders", "method": {"name": "r²SCAN", "program": "dft", "known_error": "On metals of V to Ni other than oxides and halides in our tests, it told rightly whether a magnet has a net moment or is an antiferromagnet in 82 of 96, made strong magnets' net moments 14% too large on average, and gave moments to 13 of 22 that have no magnetic order. Its competing phases and elements may have used one too. Put on one zero, their energies agreed within 0.13 meV per atom in nine of ten, but about one magnetic run in fifty ended in another state."}, "notes": ["The moments are spins alone, and a site's is that within a sphere whose radius is about 0.4 of its atom's shortest bond.", "A label such as Cr1 counts that element's sites, in the structure's order.", "r²SCAN can give a metal moments that are too large, or that the real one lacks, and can choose the wrong order."], "caution": "Some of these results are doubtful; see the notes after them.", "values": {"magnetic_order": "antiferromagnetic", "kind_of_order_is_decided_in_this_method": true, "net_moment_μB_per_formula_unit": 0.0, "site_moments_μB": {"Cr1": [2.73, -2.73], "Cr2": [2.73, -2.73], "S1": [0.03, -0.03], "S2": [0.05, -0.05], "S3": [0.05, -0.05], "S4": [0.04, -0.04]}, "list_of_orders": [{"order": "the ground state's order (spins opposed in none of the Cr1–Cr2 pairs at 3.54 Å, none of the Cr2–Cr2 pairs at 3.54 Å and all at 5.98 Å)", "energy_meV_per_magnetic_atom": -5.3}, {"order": "parallel spins", "energy_meV_per_magnetic_atom": 0}, {"order": "spins opposed in none of the Cr1–Cr2 pairs at 3.54 Å, all of the Cr2–Cr2 pairs at 3.54 Å and none at 5.98 Å", "energy_meV_per_magnetic_atom": 7.4}, {"order": "spins opposed in all of the Cr1–Cr2 pairs at 3.54 Å, none of the Cr2–Cr2 pairs at 3.54 Å and all at 5.98 Å", "energy_meV_per_magnetic_atom": 9.9}]}, "structure": {"cell": {"a": 11.997, "b": 7.093, "c": 6.973, "beta": 124.09}, "sites": [["Cu", "4c", 0.1265, 0, 0.8746], ["Cr", "2a", 0, 0.4903, 0], ["Cr", "4c", 0.2497, 0.7416, 0.5016], ["Nb", "2b", 0, 0.5104, 0.5], ["S", "4c", 0.004, 0.7371, 0.2479], ["S", "4c", 0.0089, 0.2551, 0.2563], ["S", "4c", 0.241, 0.4936, 0.259], ["S", "4c", 0.2469, 0.4896, 0.7336]], "relaxed_in": "r²SCAN", "starting_structure": "a calculated one from the Materials Project"}, "ground_state": {"method": "r²SCAN", "program": "dft", "energy_above_hull_meV_per_atom": 0}, "notes_on_the_results": {"notes": ["By their coarse meshes of k-points, the list's energies can be several meV off.", "Spins are parallel out to 3.56 Å, and opposed in all of the Cr2–Cr2 pairs at 5.98 Å and in all of the Cr1–Cr2 pairs at 5.99 Å.", "This is the lowest state found from ten collinear starts. The list's distances and energies, per Cr, are from rougher runs with fewer k-points, on the structure relaxed from parallel spins. With the two compared states relaxed and with the full k-points, this state lies 5.8 meV per Cr below parallel spins. The list leaves out further states, from +7.8 up.", "The ground state's bands, in r²SCAN, touch or overlap only slightly, and that functional can close a real gap."]}}